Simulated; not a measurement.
{"formula": "Mn2O(BO3)", "space_group": "P2_1/c", "property": "a calculation that gave no result", "of": {"calculation": "magnetocrystalline anisotropy", "settings": {"functional": "r2SCAN", "self-consistent": false}}, "method": {"name": "magnetocrystalline anisotropy, for the crystal as relaxed in r²SCAN+U (U = 1.7 eV on Mn)", "program": "dft"}, "notes": ["The remaining notes are on the crystal's structure and ground state.", "In our tests on oxides, the gap in r²SCAN with a U missed measured ones by 0.5 eV on average, and was about as often too wide as too narrow.", "r²SCAN+U can choose the wrong magnetic order, or give one to a crystal that really has none."], "structure": {"cell": {"a": 3.262, "b": 9.521, "c": 9.802, "beta": 108.49}, "sites": [["Mn", "4e", 0.104, 0.0976, 0.3256], ["Mn", "4e", 0.2796, 0.6161, 0.56], ["B", "4e", 0.4397, 0.1714, 0.6355], ["O", "4e", 0.1052, 0.5115, 0.3869], ["O", "4e", 0.3665, 0.2459, 0.5083], ["O", "4e", 0.3548, 0.0322, 0.6288], ["O", "4e", 0.4081, 0.739, 0.7324]], "relaxed_in": "r²SCAN+U (U = 1.7 eV on Mn)", "starting_structure": "a calculated one from the Materials Project"}, "ground_state": {"method": "r²SCAN+U", "program": "dft", "energy_above_hull_meV_per_atom": 0, "magnetic_order": "antiferromagnetic"}, "notes_on_the_results": {"notes": ["The anisotropy is not settled, since the spins' response to spin–orbit coupling comes out unstable. An unstable response may be the method's fault, or the calculated collinear order may be no minimum."]}, "run_times": {"this_calculation": ["r²SCAN single point with force-theorem magnetic anisotropy, stopped by an error, 3 runs (28 atoms, 32 k-points, spin-polarised): 64 to 82 s each on 16 vCPUs (AMD EPYC), summing to 3.7 min."]}}